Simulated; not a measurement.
{"series": "Adatoms on Mo(110) with Cu in a quarter of its top layer", "what_changes": "the adatom", "about": "These values are gathered from the members' own records, and the series may have further members that aren't given here. A pair of members is compared in the methods that have both. The methods disagree on it if two put it in opposite orders, each by more than any stated margin, and it's otherwise too close to tell if one is within that margin. Signs are counted likewise. A percentage is null where the mean size is within the margin. Agreement between methods doesn't show that they're right.", "quantities": [{"quantity": "barrier for hopping, in the easiest direction, in eV", "methods_and_checks": ["Plane-wave PAW in the DFT code. Sites and paths were searched on a learned potential that was corrected to each member's first method, and were converged in every semilocal one, while any hybrid's values are single points. A barrier for hopping is the highest saddle on the lowest route that was found from the adatom's lowest site to a copy of it, less that site's energy. On flat faces, mostly of metals, r²SCAN+rVV10's barriers have a median error of 26% against 87 measurements, which misses our mark of 20%. No strained, capped, alloyed or partly covered metal was among them."], "members": [{"member": "Co", "note": "Its own record lists a doubt.", "r²SCAN+rVV10": 0.555, "PBEsol": 0.762, "RPBE": 0.655}, {"member": "Cu", "note": "Its own record lists a doubt.", "r²SCAN+rVV10": 0.436, "PBEsol": 0.417, "RPBE": 0.354}, {"member": "Mo", "r²SCAN+rVV10": 0.897, "PBEsol": 0.955, "RPBE": 0.999}, {"member": "Ru", "r²SCAN+rVV10": 0.976, "PBEsol": 1.015, "RPBE": 1.016}, {"member": "W", "r²SCAN+rVV10": 1.077, "PBEsol": 1.127, "RPBE": 1.17}], "agreement": {"margin": 0.02, "all methods": {"on_each_member's_sign": {"agree": 5, "disagree": 0}, "on_each_pair's_order": {"agree": 9, "disagree": 0, "too_close_to_tell": 1}}, "PBEsol against r²SCAN+rVV10": {"on_each_member's_sign": {"agree": 5, "disagree": 0}, "on_each_pair's_order": {"agree": 10, "disagree": 0}, "mean_difference": 0.067, "mean_absolute_difference_as_percent_of_the_mean_size": 9.5, "mean_absolute_difference_in_changes_between_members_as_percent_of_their_mean_size": 27.7}, "RPBE against r²SCAN+rVV10": {"on_each_member's_sign": {"agree": 5, "disagree": 0}, "on_each_pair's_order": {"agree": 9, "disagree": 0, "too_close_to_tell": 1}, "mean_difference": 0.0506, "mean_absolute_difference_as_percent_of_the_mean_size": 10.6, "mean_absolute_difference_in_changes_between_members_as_percent_of_their_mean_size": 25.1}}}, {"quantity": "barrier for exchange with a surface atom, in eV", "methods_and_checks": ["Plane-wave PAW in the DFT code. Sites and paths were searched on a learned potential that was corrected to each member's first method, and were converged in every semilocal one, while any hybrid's values are single points. In an exchange the adatom takes a surface atom's place, and that atom becomes the adatom. On flat faces, mostly of metals, r²SCAN+rVV10's barriers have a median error of 26% against 87 measurements, which misses our mark of 20%. No strained, capped, alloyed or partly covered metal was among them."], "members": [{"member": "Co", "note": "Its own record lists a doubt.", "r²SCAN+rVV10": 0.97, "PBEsol": 0.798, "RPBE": 0.781}, {"member": "Cu", "note": "Its own record lists a doubt.", "r²SCAN+rVV10": 1.027, "PBEsol": 0.974, "RPBE": 0.828}, {"member": "Mo", "r²SCAN+rVV10": 1.13, "PBEsol": 0.999, "RPBE": 1.012}, {"member": "Ru", "r²SCAN+rVV10": 1.056, "PBEsol": 0.953, "RPBE": 0.946}, {"member": "W", "r²SCAN+rVV10": 1.13, "PBEsol": 1.008, "RPBE": 0.999}], "agreement": {"margin": 0.02, "all methods": {"on_each_member's_sign": {"agree": 5, "disagree": 0}, "on_each_pair's_order": {"agree": 8, "disagree": 1, "too_close_to_tell": 1}}, "PBEsol against r²SCAN+rVV10": {"on_each_member's_sign": {"agree": 5, "disagree": 0}, "on_each_pair's_order": {"agree": 8, "disagree": 1, "too_close_to_tell": 1}, "mean_difference": -0.116, "mean_absolute_difference_as_percent_of_the_mean_size": 10.9, "mean_absolute_difference_in_changes_between_members_as_percent_of_their_mean_size": 62.9}, "RPBE against r²SCAN+rVV10": {"on_each_member's_sign": {"agree": 5, "disagree": 0}, "on_each_pair's_order": {"agree": 9, "disagree": 0, "too_close_to_tell": 1}, "mean_difference": -0.149, "mean_absolute_difference_as_percent_of_the_mean_size": 14.1, "mean_absolute_difference_in_changes_between_members_as_percent_of_their_mean_size": 58.9}}}, {"quantity": "adsorption energy, in eV", "methods_and_checks": ["Plane-wave PAW in the DFT code. Sites and paths were searched on a learned potential that was corrected to each member's first method, and were converged in every semilocal one, while any hybrid's values are single points. An adsorption energy is from the clean slab and the free atom, and is negative where the atom binds. Against 26 measured adsorption energies of metal atoms, nearly all on metals, r²SCAN+rVV10's median error is 26% (0.53 eV; always guessing the measured median gives 15%), and it binds too strongly in 21. That misses our mark of 10%."], "members": [{"member": "Co", "note": "Its own record lists a doubt.", "r²SCAN+rVV10": -4.204, "PBEsol": -5.102, "RPBE": -3.796}, {"member": "Cu", "note": "Its own record lists a doubt.", "r²SCAN+rVV10": -3.803, "PBEsol": -3.778, "RPBE": -2.921}, {"member": "Mo", "r²SCAN+rVV10": -4.694, "PBEsol": -5.801, "RPBE": -4.583}, {"member": "Ru", "r²SCAN+rVV10": -6.021, "PBEsol": -7.02, "RPBE": -5.597}, {"member": "W", "r²SCAN+rVV10": -6.344, "PBEsol": -7.229, "RPBE": -5.958}], "agreement": {"margin": 0.02, "all methods": {"on_each_member's_sign": {"agree": 5, "disagree": 0}, "on_each_pair's_order": {"agree": 10, "disagree": 0}}, "PBEsol against r²SCAN+rVV10": {"on_each_member's_sign": {"agree": 5, "disagree": 0}, "on_each_pair's_order": {"agree": 10, "disagree": 0}, "mean_difference": -0.773, "mean_absolute_difference_as_percent_of_the_mean_size": 15.6, "mean_absolute_difference_in_changes_between_members_as_percent_of_their_mean_size": 34.5}, "RPBE against r²SCAN+rVV10": {"on_each_member's_sign": {"agree": 5, "disagree": 0}, "on_each_pair's_order": {"agree": 10, "disagree": 0}, "mean_difference": 0.442, "mean_absolute_difference_as_percent_of_the_mean_size": 8.8, "mean_absolute_difference_in_changes_between_members_as_percent_of_their_mean_size": 22.9}}}]}